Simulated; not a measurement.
{"formula": "C19H16ClRh", "space_group": "C2", "property": "spin–orbit splittings at the band edges", "method": {"name": "r²SCAN with spin–orbit coupling", "program": "dft", "known_error": "In our tests on 11 semiconductors with no atom heavier than tellurium, r²SCAN's split-off energies were typically 5% under the measured ones (in Carrier and Wei, arXiv:cond-mat/0403409), while its gaps are usually too narrow, and its spin splittings have had only one test against measurement (Sakano et al., arXiv:1205.3005)."}, "notes": ["The bands, and so the gap, were made self-consistent with spin–orbit coupling, with no atom moved.", "Coordinates of k are in the reciprocal axes of the conventional cell.", "The remaining notes are on the crystal's structure and ground state.", "In a crystal of molecules, the gap in r²SCAN+rVV10 was typically 35 to 45% narrower than by G₀W₀ in our tests."], "structure": {"cell": {"a": 16.885, "b": 7.909, "c": 11.522, "beta": 105.76}, "sites": [["Rh", "4c", 0.0865, 0.0006, 0.0691], ["C", "4c", 0.0274, 0.4765, 0.7748], ["C", "4c", 0.0331, 0.3896, 0.6726], ["C", "4c", 0.069, 0.4186, 0.8889], ["C", "4c", 0.0818, 0.2451, 0.6848], ["C", "4c", 0.1077, 0.7967, 0.4844], ["C", "4c", 0.1145, 0.9241, 0.4048], ["C", "4c", 0.1164, 0.2705, 0.903], ["C", "4c", 0.1215, 0.1809, 0.2074], ["C", "4c", 0.1228, 0.1864, 0.7987], ["C", "4c", 0.1496, 0.6444, 0.4864], ["C", "4c", 0.1555, 0.2018, 0.0228], ["C", "4c", 0.164, 0.9022, 0.3258], ["C", "4c", 0.1679, 0.2991, 0.1429], ["C", "4c", 0.1707, 0.0344, 0.2401], ["C", "4c", 0.1985, 0.6208, 0.4081], ["C", "4c", 0.2041, 0.0529, 0.0539], ["C", "4c", 0.2058, 0.7486, 0.329], ["C", "4c", 0.2459, 0.0635, 0.1899], ["C", "4c", 0.2419, 0.7554, 0.793], ["H", "4c", 0.0103, 0.5891, 0.2345], ["H", "4c", -0.001, 0.4351, 0.5846], ["H", "4c", 0.0635, 0.4884, 0.9672], ["H", "4c", 0.0706, 0.8163, 0.5468], ["H", "4c", 0.0719, 0.2214, 0.2438], ["H", "4c", 0.0815, 0.0421, 0.4032], ["H", "4c", 0.0881, 0.1778, 0.6056], ["H", "4c", 0.1449, 0.5456, 0.5495], ["H", "4c", 0.1497, 0.4315, 0.137], ["H", "4c", 0.1592, 0.0721, 0.8073], ["H", "4c", 0.1976, 0.8032, 0.8389], ["H", "4c", 0.2011, 0.4822, 0.7756], ["H", "4c", 0.2314, 0.5027, 0.4097], ["H", "4c", 0.226, 0.9722, 0.9933], ["H", "4c", 0.2241, 0.793, 0.6982], ["H", "4c", 0.2435, 0.7294, 0.2676], ["Cl", "4c", 0.0277, 0.8731, 0.8774]], "relaxed_in": "r²SCAN+rVV10", "starting_structure": "a measured one from the Crystallography Open Database"}, "values": {"r²SCAN_gap_without_the_coupling_eV": 2.13, "r²SCAN_gap_with_the_coupling_eV": 2.11, "valence_top_at": "near k = (1, 0, −0.17)", "conduction_bottom_at": "near k = (0.67, 0, −0.25)", "valence_spin_splitting_meV": 3, "valence_spin_splitting_coefficient_α_eV_Å": "under 0.05", "conduction_spin_splitting_meV": 0}, "ground_state": {"method": "r²SCAN+rVV10", "program": "dft", "energy_above_hull_meV_per_atom": 174, "magnetic_order": "none"}, "notes_on_the_results": {"notes": ["Without the coupling, neither edge is a threefold level that lies clear of the other bands, so no split-off energy is given.", "Spins at the valence edge: the band's two branches lie 3.0 meV apart. The edge lies 0.094 Å⁻¹ from the zone-boundary point k = (1, 0, 0), where time reversal makes them meet, and under 1 meV higher than the band there. Near that point they have no splitting that is linear in k, or one with a coefficient under 0.05 eV Å. The fit gives about 0.019, which is too small to be resolved here.", "Spins at the conduction edge: the band's two branches lie within 1 meV of each other. The edge lies 0.164 Å⁻¹ from the zone-boundary point k = (1, 0, −0.5), where time reversal makes them meet, and 2.1 meV lower than the band there. That is more than the splitting, so the edge has been moved by something else, and no linear coefficient describes it."]}, "run_times": {"this_property": ["r²SCAN single point, 2 runs (74 atoms): 11 s (15 k-points) and 22 s (72 k-points) on 16 vCPUs (AMD EPYC).", "r²SCAN single point with band energies, 3 runs (74 atoms, 15 k-points): from 27 s (bands at 38 k-points) to 61 s (bands at 51 k-points) on 16 vCPUs, summing to 2.0 min.", "r²SCAN+SOC single point with band energies (74 atoms, 15 k-points, with a search for the band edges over many further k-points): 2.0 min on 16 vCPUs (AMD EPYC).", "Together these used 73 vCPU-minutes."]}}